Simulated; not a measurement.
{"formula": "In2SeS2", "space_group": "P-3m1", "property": "point defect", "of": {"defect": "S vacancy"}, "method": {"name": "r²SCAN+rVV10 supercell at one k-point, searched from several starting structures in PBEsol, corrected for its size, and set against HSE06's band edges", "program": "VASP 6.6.1, with our DFT code for the band edges and the permittivity, and pydefect 0.10.1 for the correction", "known_error": "Seven anion vacancies' levels were 0.6 eV from measured ones on average; formation energies were 0.5 eV off for Schottky and Frenkel pairs, nearly all in halides, and a like calculation of neutral oxygen vacancies was 0.8 eV off."}, "notes": ["Charges from +2 to 0 were calculated, in a supercell of 50 atoms whose images lie 10.2 Å apart. There, at one mean-value k-point, away from Γ, VASP relaxed eight defect structures with PBEsol, and then, with r²SCAN+rVV10, the best at each charge that the defect held. A relaxation stops, often at its first step in the second functional, once it is predicted to gain under 4 meV more in the first or 8 meV in the second, and that gain is counted. One that runs out of steps may have up to 50 meV left. The size correction (after Kumagai and Oba) uses a static permittivity taken as 8 to over 200 by axis. In our DFT code's perturbation theory with r²SCAN a polar vibration is imaginary, at 56i cm⁻¹, so the crystal has no static permittivity of its own, and that vibration is taken as real and very soft."], "caution": "Some of these results are doubtful; see the notes after them.", "structure": {"cell": {"a": 3.854, "c": 9.186}, "sites": [["In", "2d", "1/3", "2/3", 0.2049], ["Se", "1a", 0, 0, 0], ["S", "2d", "1/3", "2/3", 0.6649]], "relaxed_in": "r²SCAN+rVV10", "starting_structure": "a calculated one from the Alexandria database"}, "values": {"host_band_gap_eV": 1.05, "stable_charges": [2, 1, 0], "further_charges_may_be_stable": true, "transition_levels": [{"charges": "+2/+1", "above_valence_band_eV": 1.05, "below_conduction_band_eV": 0.0, "kind": "shallow donor"}, {"charges": "+1/0", "above_valence_band_eV": 1.05, "below_conduction_band_eV": 0.0, "kind": "shallow donor"}], "formation_energy_with_fermi_level_at_valence_band_top_eV": {"+2": -2.02, "+1": -0.97, "0": 0.08}, "formation_energy_with_fermi_level_in_mid_gap_eV": -0.97, "growth_for_these_energies": {"favours_the_defect": "most", "chemical_potentials_from_elements_at_0_K_eV": {"S": -0.92}, "in_equilibrium_with": ["the phases into which the crystal would decompose, in its place", "solid In₂S₃ from the Materials Project", "solid In₂Se₃ (structure by analogy)", "solid InSe from the Materials Project"]}, "opposite_growth": {"chemical_potentials_from_elements_at_0_K_eV": {"S": -0.16}, "in_equilibrium_with": ["the phases into which the crystal would decompose, in its place", "elemental Se", "solid In₂S₃ from the Materials Project", "solid In₂Se₃ (structure by analogy)"], "adds_to_formation_energy_eV": 0.75}}, "ground_state": {"method": "r²SCAN+rVV10", "program": "our DFT code", "energy_above_hull_meV_per_atom": 35, "magnetic_order": "none"}, "notes_on_the_results": {"notes": ["By its imaginary polar vibration the perfect crystal would distort at 0 K, and these numbers are for the undistorted form.", "Aligned by the mean electrostatic potential, HSE06's valence-band top lies 0.31 eV below r²SCAN+rVV10's, and its conduction-band bottom 0.10 eV above r²SCAN+rVV10's, whose gap is 0.64 eV with the supercell's settings. Unless it is said below, a deep level stays put while those edges move, so its depth changes by that edge's shift.", "The level (+2/+1) is shallow: no deeper state of its electron was found by a search that began in PBEsol, and a hydrogen-like model with a calculated band mass of 0.26 free-electron masses binds it by under 0.01 eV. The level (+1/0) is shallow: no deeper state of its electron was found by a search that began in PBEsol, and a hydrogen-like model with a calculated band mass of 0.26 free-electron masses binds it by under 0.01 eV.", "At a charge of +2, its 3 nearest In (at first 2.53 Å away) move about 0.35 Å outwards.", "At a charge of 0 it or the atoms near it can rearrange, but the best such structure that was found misses being stable by 0.70 eV where it comes nearest: its 3 nearest In (at first 2.53 Å away) move by up to 0.3 Å outwards and 0.8 Å inwards.", "These energies put the crystal 35 meV per atom above its competing phases of other formulas, so it is taken as level with them, which narrows the chemical potentials' range or fixes them.", "No run was made at a negative charge, since the search stops where PBEsol shows no level of the defect's own for more electrons, so such a state isn't ruled out.", "With the Fermi level less than 1.01 eV above the valence-band top its energy is below zero, so it would form until it had pushed the Fermi level back.", "The remaining notes are on the crystal's structure and ground state.", "The crystal's relaxation moved far from the starting structure.", "The crystal's relaxation began in space group C2/m with 10 atoms in the primitive cell, and ended within 0.03 Å of the higher symmetry of space group P-3m1.", "At its size, the gap in r²SCAN+rVV10 is typically 20 to 40% too narrow, by our tests, and can be under half the real one."]}, "run_times": {"this_property": ["Our DFT code, r²SCAN single point, 2 runs (5 atoms): 6 s (72 k-points) and 8 s (400 k-points) on 4 vCPUs (AMD EPYC).", "Our DFT code, r²SCAN single point with band energies, 4 runs (5 atoms, 243 k-points): from 6 s (bands at 26 k-points) to 8 s (bands at 140 k-points) on 4 vCPUs (AMD EPYC), summing to 27 s.", "Our DFT code, HSE06 single point with band energies (5 atoms, 144 k-points, bands at 3 k-points): 40 s on 16 vCPUs (Intel Xeon).", "Our DFT code, r²SCAN single point with band energies (5 atoms, 243 k-points, bands at 4 k-points): 4 s on 4 vCPUs (AMD EPYC).", "Our DFT code, r²SCAN DFPT Γ-point phonons, permittivity and Born charges with their ground state (5 atoms, 243 k-points, 576-point k-mesh for the density and further k-points of its own for the field's response): 51 s on 16 vCPUs (Intel Xeon).", "pydefect, finite-size charge corrections, 6 runs: 3 to 6 s each on 4 vCPUs (AMD EPYC), summing to 27 s.", "Its runs, timed or not, include those on the perfect crystal, and any on an element, but not those behind its hull of competing phases."]}}